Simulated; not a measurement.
{"formula": "CaGe3Br8", "space_group": "R-3m", "property": "band gap", "method": {"name": "HSE06, without phonons or spin–orbit coupling, but for the values that name the coupling", "program": "dft", "known_error": "In our tests on 31 oxides and halides of Zn, Cd, Ga, In, Ge, Sn or Sb, HSE06's gap was nearly always narrower than the measured one, by 0.55 eV on average."}, "notes": ["Coordinates of k are in the reciprocal axes of the conventional cell."], "values": {"band_gap_eV": 3.14, "gap_type": "indirect", "valence_top_at": "zone-boundary point k = (0, 0.5, 1)", "conduction_bottom_at": "zone-boundary point k = (0, 0, 1.5)", "least_direct_gap_eV": 3.38, "least_direct_gap_at": "zone-boundary point k = (0, 0, 1.5)", "band_gap_with_spin_orbit_eV": 3.11}, "structure": {"cell": {"a": 8.112, "c": 18.955}, "sites": [["Ca", "3a", 0, 0, 0], ["Ge", "9e", 0.5, 0, 0], ["Br", "6c", 0, 0, 0.2493], ["Br", "18h", 0.1634, 0.8366, 0.5827]], "relaxed_in": "r²SCAN+rVV10", "starting_structure": "a calculated one from the Alexandria database"}, "ground_state": {"method": "r²SCAN+rVV10", "program": "dft", "energy_above_hull_meV_per_atom": 14, "band_gap_eV": 2.61, "magnetic_order": "none"}, "notes_on_the_results": {"notes": ["The gap with spin–orbit coupling is HSE06's, less the 0.03 eV that the coupling takes from the gap in r²SCAN on this structure.", "The remaining notes are on the crystal's structure and ground state.", "The crystal's relaxation began in space group C2/m with 12 atoms in the primitive cell, and ended within 0.03 Å of the higher symmetry of space group R-3m."]}, "run_times": {"this_property": ["HSE06 single point with band energies (12 atoms, 3×3×3 k-mesh, bands at 5 k-points): 21 s on 16 vCPUs (Intel Xeon).", "r²SCAN single point, 2 runs (12 atoms): 12 s (3×3×3 k-mesh) and 24 s (120 k-points) on 4 vCPUs (Intel Xeon).", "r²SCAN single point with band energies, 2 runs (12 atoms, 3×3×3 k-mesh): 6 s (bands at 51 k-points) and 8 s (bands at 74 k-points) on 16 vCPUs (AMD EPYC).", "r²SCAN+SOC single point with band energies (12 atoms, 3×3×3 k-mesh, with a search for the band edges over many further k-points): 19 s on 16 vCPUs (Intel Xeon).", "Together these used 17 vCPU-minutes.", "Of these, the runs added for a study of the band edges with spin–orbit coupling (methods run: r²SCAN, r²SCAN+SOC) used 11 vCPU-minutes.", "A calculation may also rest on runs that weren't added for it."]}}